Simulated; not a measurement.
{"series": "Core levels of the products of the adsorption of light diatomic gases on bare W(110)", "what_changes": "the molecule", "about": "These values are gathered from the members' own records, and the series may have further members that aren't given here. A pair of members is compared in the methods that have both. The methods disagree on it if two put it in opposite orders, each by more than any stated margin, and it's otherwise too close to tell if one is within that margin. Signs are counted likewise. A percentage is null where the mean size is within the margin. Agreement between methods doesn't show that they're right.", "quantities": [{"quantity": "shift from the substrate's own line, of a surface atom that the species has changed, in eV", "methods_and_checks": ["Plane-wave PAW DFT in VASP 6.6.1, as the difference of total energies with and without a core hole, corrected on a surface for the hole's periodic images. Each functional takes the same structure, which r²SCAN+rVV10 in our DFT code relaxed, mostly from a learned potential's proposal. Each element's binding energies are tied to one measured line, so the functionals' agreement on their size shows little, and it's their changes between members that test them. The runs have a frozen core, and on our test molecules r²SCAN's 2p shifts of Al, Si, P and S were on average 6 to 7% larger than all-electron PySCF's, by up to 0.6 eV, and some metals' were off by as large a share or more. A small shift whose initial- and final-state parts nearly cancel can be off by a larger one. A member with unlike atoms of an element gives the sort that its note names. Unless the quantity names an element, that atom can be of another element from one member to the next, as the one that binds comes first. Outside metals each face has its own zero, its vacuum level, so a change of binding energy between faces includes that of their potentials, and spectra wouldn't show it as it stands. Members can differ in their site and coverage, and their own records have the known errors."], "members": [{"member": "H2", "note": "4f7/2 of surface W bonded to 2 H and 10 W; its sort is unchecked against measurements", "r²SCAN": -0.15, "RPBE": -0.14, "PBEsol": -0.14}, {"member": "NO", "note": "4f7/2 of surface W bonded to 10 W, and to N of the species; its sort is unchecked against measurements", "r²SCAN": 0.04, "RPBE": 0.01, "PBEsol": 0.01}, {"member": "O2", "note": "4f7/2 of surface W bonded to 10 W, and to O of the species; its sort is unchecked against measurements", "r²SCAN": 0.04, "RPBE": 0.02, "PBEsol": 0.03}], "agreement": {"margin": 0.1, "all methods": {"on_each_member's_sign": {"agree": 1, "disagree": 0, "too_close_to_tell": 2}, "on_each_pair's_order": {"agree": 2, "disagree": 0, "too_close_to_tell": 1}}, "RPBE against r²SCAN": {"on_each_member's_sign": {"agree": 1, "disagree": 0, "too_close_to_tell": 2}, "on_each_pair's_order": {"agree": 2, "disagree": 0, "too_close_to_tell": 1}, "mean_difference": -0.0133, "mean_absolute_difference_as_percent_of_the_mean_size": null, "mean_absolute_difference_in_changes_between_members_as_percent_of_their_mean_size": 21.1}, "PBEsol against r²SCAN": {"on_each_member's_sign": {"agree": 1, "disagree": 0, "too_close_to_tell": 2}, "on_each_pair's_order": {"agree": 2, "disagree": 0, "too_close_to_tell": 1}, "mean_difference": -0.01, "mean_absolute_difference_as_percent_of_the_mean_size": null, "mean_absolute_difference_in_changes_between_members_as_percent_of_their_mean_size": 21.1}}}, {"quantity": "O 1s binding energy from the Fermi level, in eV", "methods_and_checks": ["Plane-wave PAW DFT in VASP 6.6.1, as the difference of total energies with and without a core hole, corrected on a surface for the hole's periodic images. Each functional takes the same structure, which r²SCAN+rVV10 in our DFT code relaxed, mostly from a learned potential's proposal. Each element's binding energies are tied to one measured line, so the functionals' agreement on their size shows little, and it's their changes between members that test them. The runs have a frozen core, and on our test molecules r²SCAN's 2p shifts of Al, Si, P and S were on average 6 to 7% larger than all-electron PySCF's, by up to 0.6 eV, and some metals' were off by as large a share or more. A small shift whose initial- and final-state parts nearly cancel can be off by a larger one. A member with unlike atoms of an element gives the sort that its note names. Unless the quantity names an element, that atom can be of another element from one member to the next, as the one that binds comes first. Outside metals each face has its own zero, its vacuum level, so a change of binding energy between faces includes that of their potentials, and spectra wouldn't show it as it stands. Members can differ in their site and coverage, and their own records have the known errors."], "members": [{"member": "NO", "note": "1s of O, bonded to 3 W of the surface; its sort is unchecked against measurements", "r²SCAN": 530.57, "RPBE": 530.64, "PBEsol": 530.83}, {"member": "O2", "note": "1s of O, bonded to 3 W of the surface; its sort is unchecked against measurements", "r²SCAN": 530.5, "RPBE": 530.58, "PBEsol": 530.77}], "agreement": {"margin": 0.1, "all methods": {"on_each_member's_sign": {"agree": 2, "disagree": 0}, "on_each_pair's_order": {"agree": 0, "disagree": 0, "too_close_to_tell": 1}}, "RPBE against r²SCAN": {"on_each_member's_sign": {"agree": 2, "disagree": 0}, "on_each_pair's_order": {"agree": 0, "disagree": 0, "too_close_to_tell": 1}, "mean_difference": 0.075, "mean_absolute_difference_as_percent_of_the_mean_size": 0.0, "mean_absolute_difference_in_changes_between_members_as_percent_of_their_mean_size": null}, "PBEsol against r²SCAN": {"on_each_member's_sign": {"agree": 2, "disagree": 0}, "on_each_pair's_order": {"agree": 0, "disagree": 0, "too_close_to_tell": 1}, "mean_difference": 0.265, "mean_absolute_difference_as_percent_of_the_mean_size": 0.0, "mean_absolute_difference_in_changes_between_members_as_percent_of_their_mean_size": null}}}]}